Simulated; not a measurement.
{"formula": "BaNiTeO6", "space_group": "P312", "property": "electronic permittivity and Born charges", "method": {"name": "HSE06 perturbation theory, with the ions held, on the structure from r²SCAN+U (U = 2.4 eV on Ni)", "program": "dft", "known_error": "In our tests of HSE06 on 19 crystals without moments, the electronic permittivity was typically 2% from the measured one, and at worst 35% too low."}, "notes": ["The indices and the reflectance, at normal incidence, hold well below the gap and above the vibrations, and the polarisability is by Clausius and Mossotti's relation. A single permittivity is a mean over directions, and the single index and the reflectance follow from the mean electronic permittivity. The principal indices are listed lowest first, and the birefringence is their spread.", "Tensors have x along a and y in the plane of a and b, and a Born tensor is that of the atom at its site's listed position, with a row for each direction of the field.", "The structure's stability wasn't tested in HSE06.", "The values leave out spin–orbit coupling.", "The remaining notes are on the crystal's structure and ground state.", "In a compound of low-spin Fe, Co or Ni without moments, the gap in r²SCAN+U can be too wide as well as too narrow."], "values": {"electronic_permittivity": 4.26, "refractive_index": 2.06, "principal_refractive_indices": [1.805, 2.183, 2.183], "birefringence": 0.378, "reflectance_below_the_gap": 0.121, "electronic_polarisability_Å3_per_formula_unit": 16.0, "electronic_permittivity_tensor": [[4.77, 0, 0], [0, 4.77, 0], [0, 0, 3.26]], "born_charges_e": [{"site": "Ba", "mean": 3.02, "tensor": [[2.5, 0, 0], [0, 2.5, 0], [0, 0, 4.06]]}, {"site": "Ni", "mean": 2.37, "tensor": [[2.92, 0, 0], [0, 2.92, 0], [0, 0, 1.29]]}, {"site": "Te", "mean": 4.9, "tensor": [[6.37, 0, 0], [0, 6.37, 0], [0, 0, 1.96]]}, {"site": "O", "mean": -1.72, "tensor": [[-1.97, -0.47, 0.1], [-0.96, -1.96, 0.6], [-0.06, 0.5, -1.22]]}]}, "structure": {"cell": {"a": 5.041, "c": 5.86}, "sites": [["Ba", "1a", 0, 0, 0], ["Ni", "1d", "1/3", "2/3", 0.5], ["Te", "1f", "2/3", "1/3", 0.5], ["O", "6l", 0.0077, 0.3851, 0.6831]], "relaxed_in": "r²SCAN+U (U = 2.4 eV on Ni)", "starting_structure": "a calculated one from the Alexandria database"}, "ground_state": {"method": "r²SCAN+U", "program": "dft", "energy_above_hull_meV_per_atom": 14, "magnetic_order": "none"}, "run_times": {"this_property": ["HSE06 single point (9 atoms, 48 k-points): 11 s on 16 vCPUs (AMD EPYC).", "HSE06 DFPT permittivity and Born charges with their ground state (9 atoms, 48 k-points, further k-points of its own for the field's response): 35 s on 16 vCPUs (AMD EPYC).", "Together these used 12 vCPU-minutes."]}}